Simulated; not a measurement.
{"formula": "Hf4Pt3Au", "space_group": "Pm", "property": "Mössbauer parameters", "of": {"nucleus": "197Au"}, "method": {"name": "r²SCAN", "program": "dft", "known_error": "Those of linear gold(I) were 11 to 38% too small, and those of square-planar gold(III) up to 1.9 mm/s off, most of all where the measured one is near zero."}, "notes": ["Spin–orbit coupling is left out, which can move the gradients at and beside Hf, Pt and Au. In our tests it moved some heavy elements' by next to nothing, and Bi's in Bi₂Se₃ by over half.", "The line was fitted to shifts from −1.47 to +2.45 mm/s, so one outside that range may be further off."], "values": {"sites": {"Au": {"isomer_shift_mm_per_s": null, "quadrupole_splitting_mm_per_s": 3.61, "Vzz_1e21_V_per_m2": 34.0, "asymmetry": 0.04, "Vzz_axis": "at 86° to its shortest bond (to Hf)"}}}, "structure": {"cell": {"a": 5.467, "b": 4.36, "c": 6.361, "beta": 89.91}, "sites": [["Hf", "1a", 0, 0, 0], ["Hf", "1a", 0.2304, 0, 0.5175], ["Hf", "1b", 0.5138, 0.5, 0.1551], ["Hf", "1b", 0.7135, 0.5, 0.6594], ["Pt", "1a", 0.5239, 0, 0.8813], ["Pt", "1a", 0.7053, 0, 0.3772], ["Pt", "1b", 0.1976, 0.5, 0.7904], ["Au", "1b", 0.0281, 0.5, 0.2895]], "relaxed_in": "r²SCAN", "starting_structure": "a guess, made by putting other elements into another crystal's structure, and relaxing or resizing it with learned potentials"}, "ground_state": {"method": "r²SCAN", "program": "dft", "energy_above_hull_meV_per_atom": 26, "magnetic_order": "none"}, "notes_on_the_results": {"notes": ["The parameters are for atoms at rest. Velocities are for the γ ray of 77.3 keV. The splitting has the sign of eQVzz, for the ground level's tabulated quadrupole moment Q of +547 mb (Stone, IAEA, INDC(NDS)-0833, 2021).", "At Au the isomer shift comes out as +6.25 mm/s.", "By Löwdin's projections in the DFT code, Au's d orbitals hold 9.44 electrons, and dxy + dx²−y² − (dxz + dyz)/2 − dz² is −0.05, with z along the axis of Vzz. These counts move charge from anions to cations, so they compare only between sites with like neighbours, and to about 0.03 electron. A positive imbalance makes Vzz more positive, but uneven p orbitals, which aren't counted, often outweigh it.", "The isomer shift is against a source in Pt, from the density at the nucleus by a straight line that is fitted to the measured shifts of 12 sites. It misses those by nearly a fifth of their range, so the shift isn't given as a value."]}, "run_times": {"this_property": ["r²SCAN single point with electric field gradients (8 atoms, 2,574 k-points): 3.5 min on 16 vCPUs (Intel Xeon).", "r²SCAN single point with electric field gradients on a coarser k-mesh as a check (8 atoms, 1,200 k-points): 8.8 min on 4 vCPUs (Intel Xeon).", "r²SCAN single point (8 atoms, 560 k-points): 34 s on 16 vCPUs (AMD EPYC).", "Together these used 1.7 vCPU-hours."]}}